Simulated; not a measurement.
{"formula": "Na5CuO2(OH)2", "space_group": "Pnma", "property": "band gap", "method": {"name": "HSE06, without phonons or spin–orbit coupling, but for the values that name the coupling", "program": "dft", "known_error": "In our tests on 80 compounds of Cu or Ag, HSE06 missed the measured gap by 0.35 eV on average, and was usually too narrow."}, "structure": {"cell": {"a": 5.992, "b": 8.779, "c": 11.879}, "sites": [["Na", "4c", 0.0557, 0.25, 0.0424], ["Na", "4c", 0.4159, 0.25, 0.2295], ["Na", "4c", 0.4243, 0.25, 0.7033], ["Na", "8d", 0.2456, 0.0051, 0.3601], ["Cu", "4c", 0.0023, 0.25, 0.5244], ["O", "4c", 0.195, 0.25, 0.411], ["O", "4c", 0.2701, 0.25, 0.8786], ["O", "8d", 0.133, 0.0473, 0.1728], ["H", "8d", 0.2423, 0.0054, 0.1216]], "relaxed_in": "r²SCAN", "starting_structure": "a measured one from the Crystallography Open Database"}, "values": {"band_gap_eV": 3.33, "gap_type": "direct", "valence_top_at": "Γ", "conduction_bottom_at": "Γ", "least_direct_gap_eV": 3.33, "band_gap_with_spin_orbit_eV": 3.31}, "ground_state": {"method": "r²SCAN", "program": "dft", "energy_above_hull_meV_per_atom": 0, "band_gap_eV": 1.99, "magnetic_order": "none"}, "notes_on_the_results": {"notes": ["The gap with spin–orbit coupling is HSE06's, less the 0.02 eV that the coupling takes from the gap in r²SCAN on this structure."]}, "run_times": {"this_property": ["HSE06 single point with band energies (48 atoms, 16 k-points, bands at 4 k-points): 41 s on 32 vCPUs (AMD EPYC).", "r²SCAN+SOC single point with band energies (48 atoms, 16 k-points, with a search for the band edges over many further k-points): 42 s on 16 vCPUs (AMD EPYC).", "Together these used 33 vCPU-minutes.", "Of these, the runs added for a study of the band edges with spin–orbit coupling (methods run: r²SCAN+SOC) used 11 vCPU-minutes.", "A calculation may also rest on runs that weren't added for it."]}}